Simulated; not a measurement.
{"property": "adsorption energy beyond DFT", "adsorbate": "AlCl3", "adsorbate_name": "aluminium trichloride", "adsorbate_formula": "AlCl3", "surface": "bare θ-TaN(0001), ending in Ta", "series": ["Adsorption of the methylaluminium chlorides on bare θ-TaN(0001), ending in Ta, changing the number of Cl", "Adsorption of compounds of Al on bare θ-TaN(0001), ending in Ta, changing the ligands", "Adsorption of AlCl3 on the bare close-packed faces of TiN, TaN and WC, changing the compound"], "definition": "The energy of the slab with one adsorbate, less those of the relaxed clean slab and the free adsorbate, so that a negative one means binding. It has no zero-point, thermal or spin–orbit term.", "slab": "The slab was cut from the bulk crystal, with 7 atomic layers, and Ta outermost on both sides. The lowest 3 are held at the bulk's places. Its cell has 48 Ta and 36 N, and one adsorbate on one side, which is 1.12 per nm².", "structures": "A value beyond DFT is from single points on r²SCAN+rVV10's lattice and structures, and not at its own minimum. The structure with the adsorbate is the lowest found in which it stays whole, from poses that learned potentials proposed. Its Al is bonded to 3 Ta of the surface; 3 of its Cl are each bonded to 1 Ta of the surface.", "methods": {"RPA": "Exact exchange and the RPA's correlation on PBEsol's orbitals, with PAW, cutoffs of 570 eV for the orbitals and 200 eV for the response, and the DFT code's own corrections for that cutoff and for the mesh. It takes the whole slab, without spin, in a cell 24 Å high, with a shifted 2×2 mesh, and the free adsorbate in a box. The slab has Fermi–Dirac smearing of 0.1 eV.", "the functionals": "Plane-wave PAW DFT, with a dipole correction and Gaussian smearing of 0.2 eV, extrapolated to none. r²SCAN+rVV10 relaxed the slabs at a cutoff of 570 eV with a shifted 2×2 mesh, and their energies are single points with a shifted 3×3 mesh. rev-vdW-DF2 and vdW-DF2 each relaxed the lowest structure and its references again, with no search of its own (so a looser form may be lower in it) and with the slab scaled to its own lattice, at 510 eV (570 for vdW-DF2). The free adsorbate is in a box, at Γ with 0.01 eV of smearing. The DFT code's cutoffs are the middle of a smooth edge, and its single points have its search for lower electronic states. The slab's runs have no spin."}, "known_errors": {"beyond DFT": "This sort of face and adsorbate is unchecked against measurements. In tests of convergence alone, a finer mesh or a higher response cutoff moved the RPA by 0.01 eV (1%) on average.", "the functionals": "Against 5 measured energies of small molecules on RuO₂, IrO₂ and TiN, r²SCAN+rVV10 failed our check. It missed them by 0.47 eV on average (41% of their mean), mostly binding too strongly. The other methods' errors in the energies were 31% in rev-vdW-DF2, 17% in vdW-DF2 and 36% in RPBE. None of those adsorbates had Al or Cl. Against the RPA on its own structures, on Cu, Ru, Mo and TiN, r²SCAN+rVV10 bound molecules more strongly by 0.42 eV on average (44%, in 38 cases), and atoms and radicals by 0.45 eV (12%, in 17). rev-vdW-DF2 did so by 21% and 13%. In 70 random cases, two searches that were at least as thorough as this one differed by over 0.05 eV in five (by up to 1.2 eV, or about 50%), and in a sixth only one of them found a minimum with the molecule whole. So a lower structure is missed in a few per cent or more. In 25 cases, 1.3 to 2 times the area moved the energy by 0.02 eV on average (1%), and 0.19 at most. On ten metallic faces two more held layers moved CO's and O's energies by 0.06 eV on average (2%), and by 0.13 at most."}, "notes": ["θ-TaN has the structure of WC, and isn't the usual hexagonal phase, ε. Barrier films are mostly cubic or amorphous.", "The energies count from a single molecule, but its vapour can be largely dimers or larger clusters, from which it would bind less strongly.", "The energies here count from a higher, metastable form.", "In r²SCAN+rVV10 the search also met a lower product of a reaction, so the whole adsorbate is at best metastable."], "adsorption_energy_eV": {"RPA": -2.38, "r²SCAN+rVV10": -2.93, "rev-vdW-DF2": -2.59, "vdW-DF2": -1.84}, "agreement": "All the methods agree on the sign.", "structure": {"about": "In Å, from the slab's nearest atom, with z along the outward normal.", "cell_ang": [[10.15, 0.0, 0.0], [-5.075, 8.79, 0.0], [0.0, 0.0, 30.0]], "adsorbate": ["Al -0.87 -1.50 2.16", "Cl 0.20 -3.31 2.74", "Cl -2.97 -1.48 2.74", "Cl 0.19 0.32 2.72"], "nearest_atoms_of_the_slab": ["Ta 0.00 0.00 0.00", "Ta -2.60 -1.50 0.00", "Ta 0.00 -3.00 0.00", "Ta 2.53 1.45 -0.06", "Ta -0.01 2.92 -0.06", "Ta 2.53 -4.46 -0.06", "Ta -5.12 -0.04 -0.06", "Ta -0.01 -5.92 -0.06", "Ta -5.12 -2.97 -0.06", "N -1.71 -2.96 -1.49"]}, "run_times": ["the RPA on PBEsol's orbitals, in the DFT code, 2 runs (84 to 88 atoms): 166 to 175 s each on one H100.", "the RPA on PBEsol's orbitals, for the free adsorbate, in the DFT code (4 atoms): 21 s on one H100."]}